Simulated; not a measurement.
{"formula": "Ce4ZrO10", "space_group": "R-3m", "property": "effective masses", "method": {"name": "r²SCAN without spin–orbit coupling or phonons, as the bare bands' conductivity masses, averaged over each edge's carriers at 300 K", "program": "The DFT code and BoltzTraP2 26.3.1"}, "notes": ["A carrier's mass is the harmonic mean over directions.", "The distance to the next band is the least at one k-point, among the states within 0.1 eV of the edge.", "Values are capped at 50 mₑ. A heavier mass is only rough, and the interpolation's noise can make it far too light.", "Coordinates of k are in the reciprocal axes of the conventional cell.", "The remaining notes are on the crystal's structure and ground state.", "The gap in r²SCAN is typically 20 to 30% too narrow, by our tests."], "caution": "Some of these results are doubtful; see the notes after them.", "values": {"electron_mass_mₑ": 17, "electron_masses_by_direction_mₑ": {"in the ab plane": 12, "along c": "over 50"}, "electron_density_of_states_mass_mₑ": 19, "effective_density_of_conduction_states_at_300_K_per_cm3": 2.1e+21, "conduction_bottom_at": "zone-boundary point k = (0, 0.5, 1)", "distance_to_the_next_conduction_band_eV": 0.01, "hole_mass_mₑ": 3.1, "hole_masses_by_direction_mₑ": {"in the ab plane": 2.0, "along c": "over 50"}, "hole_density_of_states_mass_mₑ": 5.6, "effective_density_of_valence_states_at_300_K_per_cm3": 3.3e+20, "valence_top_at": "near k = (0.33, 0.33, 0)", "distance_to_the_next_valence_band_eV": 0.12}, "structure": {"cell": {"a": 3.806, "c": 46.314}, "sites": [["Ce", "6c", 0, 0, 0.201], ["Ce", "6c", 0, 0, 0.397], ["Zr", "3a", 0, 0, 0], ["O", "6c", 0, 0, 0.0461], ["O", "6c", 0, 0, 0.1496], ["O", "6c", 0, 0, 0.2525], ["O", "6c", 0, 0, 0.347], ["O", "6c", 0, 0, 0.4485]], "relaxed_in": "r²SCAN", "starting_structure": "a calculated one from the Materials Project"}, "ground_state": {"method": "r²SCAN", "program": "dft", "energy_above_hull_meV_per_atom": 29, "magnetic_order": "none"}, "notes_on_the_results": {"notes": ["Electrons, whose edge lies at the zone-boundary point k = (0, 0.5, 1): 11.9 mₑ in the ab plane and 160 along c, with a harmonic mean of 17.3. Their density-of-states mass, with all bands and valleys, is 19.2 mₑ. At the edge's own wavevector, the next band lies 0.08 eV higher. Among the states within 0.1 eV of the edge, that vertical distance falls to about 0.01 eV.", "Holes, whose edge lies at a point near k = (0.33, 0.33, 0): 2.05 mₑ in the ab plane and over 440 along c, with a harmonic mean of 3.07. Their density-of-states mass, with all bands and valleys, is 5.62 mₑ. At the edge's own wavevector, the next band lies 0.30 eV lower. Among the states within 0.1 eV of the edge, that vertical distance falls to about 0.12 eV.", "The conduction band may be cerium's 4f, which r²SCAN misplaces."], "on_the_method": {"known_error": "We have no test on bands as narrow as its electrons' and holes', whose masses depend strongly on the functional, and whose real carriers often hop as small polarons."}}, "run_times": {"this_property": ["r²SCAN single point with band energies, 2 runs (15 atoms, 64 k-points): 9 s (bands at 1 k-point) and 18 s (bands at 33 k-points) on 4 vCPUs (Intel Xeon).", "r²SCAN single point with band energies, 4 runs (15 atoms, 64 k-points): from 7 s (bands at 210 k-points) to 24 s (bands at 320 k-points) on 16 vCPUs (Intel Xeon), summing to 66 s.", "BoltzTraP2, band interpolation and Boltzmann transport (15 atoms, 23 bands, 466 irreducible k-points): 13 s on 4 vCPUs (AMD EPYC).", "Together these used 20 vCPU-minutes."]}}